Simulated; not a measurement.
{"material": "Tl(0001) on Ta-ended TaB₂(0001) (aluminium diboride structure)", "family": "metal films on borides", "design": {"metal": "Tl(0001)", "substrate": "TaB2(0001):Ta"}, "interface": "Tl(0001) on Ta-ended TaB₂(0001) (aluminium diboride structure)", "metal_structure": "hcp", "model": "A clean film on a clean face, at 0 K. It is strained to a common cell with at least six of its atoms to a layer, and never to a smaller one or a multiple of that, even where the two lattices match, so it usually meets the face at many different sites. The work of adhesion is the work to part them, or twice the metal's surface energy if that is less. The contact angle follows from it by the Young–Dupré equation.", "method": "r²SCAN+rVV10 with PAW at 450 eV, in the DFT code. The learned potential PET-MAD searched for the face's reconstruction and the film's placing, and DFT relaxed the lowest that it found, with the ceramic's lower half held and the film's outer layers rigid. There is no dipole correction. Each material's crystal and surface energy, and an insulator's band edges, were calculated once beforehand, and aren't among this design's timed runs.", "check_against_measurements": {"summary": "The work of adhesion was compared with published wetting, mostly read at second hand (Samsonov 1973, Passerone 2006 and 2007, and others). Nearly all is of liquid drops, whose works were divided by 0.78, the median ratio of the liquids' measured tensions to the calculated surface energies. On 18 pairs, changes were 1.21 J/m² off, against 1.36 for predicting none. All 18 were calculated to wet fully, though 13 were measured at over 90°, perhaps on oxidised faces. Each value is then twice the metal's surface energy, whatever the substrate. With one disputed pair, Cu on TiB₂, the method is no better than predicting no change. The height is unchecked. Those pairs are all on TiB₂, ZrB₂ and HfB₂, so the other borides are unchecked, as are films of Sb, Bi and compounds.", "properties": {"work of adhesion": {"bar": "missed, with an error in a change of 1.21 J/m² where at most 0.45 was allowed, and 55% of signs right where 80% were needed", "least_change_taken_as_resolved": "1.3 J/m²"}}}, "work_of_adhesion_J_per_m2": 0.94, "work_to_part_J_per_m2": 2.26, "work_to_part_before_sides_relax_J_per_m2": 2.46, "work_to_part_by_PET_MAD_J_per_m2": 1.68, "given_back_as_sides_relax_J_per_m2": {"film": 0.19, "ceramic": 0.01}, "contact_angle_degrees": 0, "metal_surface_energy_J_per_m2": 0.47, "ceramic_surface_energy_mean_of_both_faces_J_per_m2": 2.98, "first_layer_above_highest_ceramic_atom_angstrom": 2.53, "first_layer_to_nearest_ceramic_atom": {"Tl–B": {"least_angstrom": 4.03, "mean_angstrom": 4.14, "film_atoms": 7, "film_atoms_near_the_least": 7, "near_means_within_angstrom": 0.35}, "Tl–Ta": {"least_angstrom": 2.8, "mean_angstrom": 2.89, "film_atoms": 7, "film_atoms_near_the_least": 7, "near_means_within_angstrom": 0.35}}, "in_the_top_angstrom_of_a_cell_of_the_bare_face": "1 Ta", "area_angstrom2": 74.2, "film_principal_strains": [0.003, 0.003], "angle_as_laid_between_film_shortest_in_plane_bond_and_face_shortest_repeat_degrees": 19.1, "k_mesh": [3, 3, 1], "structure_relaxed_by_PET_MAD": {"cell_angstrom": [[9.259, 0.0, 0.0], [-4.629, 8.018, 0.0], [0.0, 0.0, 30.151]], "elements": ["B", "B", "B", "B", "B", "B", "B", "B", "B", "B", "B", "B", "B", "B", "B", "B", "B", "B", "Ta", "Ta", "Ta", "Ta", "Ta", "Ta", "Ta", "Ta", "Ta", "B", "B", "B", "B", "B", "B", "B", "B", "B", "B", "B", "B", "B", "B", "B", "B", "B", "B", "Ta", "Ta", "Ta", "Ta", "Ta", "Ta", "Ta", "Ta", "Ta", "B", "B", "B", "B", "B", "B", "B", "B", "B", "B", "B", "B", "B", "B", "B", "B", "B", "B", "Ta", "Ta", "Ta", "Ta", "Ta", "Ta", "Ta", "Ta", "Ta", "Tl", "Tl", "Tl", "Tl", "Tl", "Tl", "Tl", "Tl", "Tl", "Tl", "Tl", "Tl", "Tl", "Tl", "Tl", "Tl", "Tl", "Tl", "Tl", "Tl", "Tl", "Tl", "Tl", "Tl", "Tl", "Tl", "Tl", "Tl"], "positions_angstrom": [[-0.0, 1.782, 5.5], [-1.544, 4.455, 5.5], [-3.087, 7.127, 5.5], [3.086, 1.782, 5.5], [1.543, 4.455, 5.5], [-0.0, 7.127, 5.5], [6.172, 1.782, 5.5], [4.629, 4.455, 5.5], [3.086, 7.127, 5.5], [1.544, 0.891, 5.5], [0.0, 3.563, 5.5], [-1.543, 6.236, 5.5], [4.63, 0.891, 5.5], [3.087, 3.563, 5.5], [1.544, 6.236, 5.5], [7.716, 0.891, 5.5], [6.173, 3.563, 5.5], [4.63, 6.236, 5.5], [-4.629, 8.018, 7.149], [-1.543, 2.673, 7.149], [-3.086, 5.345, 7.149], [-1.543, 8.018, 7.149], [1.543, 2.673, 7.149], [-0.0, 5.345, 7.149], [1.543, 8.018, 7.149], [4.629, 2.673, 7.149], [3.086, 5.345, 7.149], [0.0, 1.782, 8.772], [-1.543, 4.455, 8.772], [-3.086, 7.127, 8.772], [3.086, 1.782, 8.772], [1.543, 4.455, 8.772], [-0.0, 7.127, 8.772], [6.172, 1.782, 8.772], [4.629, 4.455, 8.772], [3.086, 7.127, 8.772], [1.543, 0.891, 8.772], [-0.0, 3.564, 8.772], [-1.543, 6.236, 8.772], [4.629, 0.891, 8.772], [3.086, 3.564, 8.772], [1.543, 6.236, 8.772], [7.716, 0.891, 8.772], [6.172, 3.564, 8.772], [4.629, 6.236, 8.772], [-0.0, 0.001, 10.428], [-1.538, 2.671, 10.429], [-3.084, 5.348, 10.427], [3.082, 0.003, 10.426], [1.544, 2.676, 10.429], [-0.002, 5.345, 10.429], [6.172, -0.005, 10.425], [4.635, 2.675, 10.423], [3.088, 5.345, 10.427], [0.004, 1.782, 12.078], [-1.542, 4.454, 12.076], [-3.091, 7.133, 12.078], [3.089, 1.792, 12.069], [1.543, 4.458, 12.076], [-0.01, 7.126, 12.069], [6.181, 1.775, 12.066], [4.638, 4.46, 12.074], [3.084, 7.122, 12.075], [1.538, 0.9, 12.077], [0.002, 3.566, 12.08], [-1.548, 6.244, 12.075], [4.628, 0.892, 12.063], [3.095, 3.569, 12.073], [1.54, 6.23, 12.075], [7.715, 0.885, 12.073], [6.185, 3.567, 12.072], [4.63, 6.238, 12.072], [-0.01, -0.004, 13.612], [-1.536, 2.656, 13.609], [-3.078, 5.353, 13.609], [3.08, 0.022, 13.597], [1.558, 2.686, 13.612], [-0.013, 5.35, 13.613], [6.156, -0.015, 13.59], [4.655, 2.67, 13.583], [3.094, 5.339, 13.61], [8.315, 7.156, 16.255], [5.388, 9.51, 16.161], [6.126, 13.067, 16.159], [2.229, 8.791, 16.257], [8.405, 10.722, 16.292], [0.09, 14.232, 16.15], [2.587, 12.056, 16.166], [2.193, 14.226, 18.97], [4.227, 8.508, 18.995], [4.871, 11.963, 18.937], [10.179, 7.42, 19.006], [7.477, 9.632, 19.119], [8.149, 13.126, 18.941], [1.575, 10.836, 19.018], [9.135, 8.858, 21.893], [6.489, 11.149, 21.893], [7.151, 14.585, 21.893], [3.182, 10.004, 21.893], [9.796, 12.294, 21.893], [1.198, 15.731, 21.893], [3.844, 13.44, 21.893], [3.182, 15.349, 24.651], [5.166, 9.622, 24.651], [5.828, 13.058, 24.651], [11.119, 8.476, 24.651], [8.473, 10.767, 24.651], [9.135, 14.204, 24.651], [2.521, 11.913, 24.651]]}, "structure_relaxed_by_DFT": {"cell_angstrom": [[9.259, 0.0, 0.0], [-4.629, 8.018, 0.0], [0.0, 0.0, 30.151]], "elements": ["B", "B", "B", "B", "B", "B", "B", "B", "B", "B", "B", "B", "B", "B", "B", "B", "B", "B", "Ta", "Ta", "Ta", "Ta", "Ta", "Ta", "Ta", "Ta", "Ta", "B", "B", "B", "B", "B", "B", "B", "B", "B", "B", "B", "B", "B", "B", "B", "B", "B", "B", "Ta", "Ta", "Ta", "Ta", "Ta", "Ta", "Ta", "Ta", "Ta", "B", "B", "B", "B", "B", "B", "B", "B", "B", "B", "B", "B", "B", "B", "B", "B", "B", "B", "Ta", "Ta", "Ta", "Ta", "Ta", "Ta", "Ta", "Ta", "Ta", "Tl", "Tl", "Tl", "Tl", "Tl", "Tl", "Tl", "Tl", "Tl", "Tl", "Tl", "Tl", "Tl", "Tl", "Tl", "Tl", "Tl", "Tl", "Tl", "Tl", "Tl", "Tl", "Tl", "Tl", "Tl", "Tl", "Tl", "Tl"], "positions_angstrom": [[-0.0, 1.782, 5.5], [-1.544, 4.455, 5.5], [-3.087, 7.127, 5.5], [3.086, 1.782, 5.5], [1.543, 4.455, 5.5], [-0.0, 7.127, 5.5], [6.172, 1.782, 5.5], [4.629, 4.455, 5.5], [3.086, 7.127, 5.5], [1.544, 0.891, 5.5], [0.0, 3.563, 5.5], [-1.543, 6.236, 5.5], [4.63, 0.891, 5.5], [3.087, 3.563, 5.5], [1.544, 6.236, 5.5], [7.716, 0.891, 5.5], [6.173, 3.563, 5.5], [4.63, 6.236, 5.5], [-4.629, 8.018, 7.149], [-1.543, 2.673, 7.149], [-3.086, 5.345, 7.149], [-1.543, 8.018, 7.149], [1.543, 2.673, 7.149], [0.0, 5.345, 7.149], [1.543, 8.018, 7.149], [4.629, 2.673, 7.149], [3.086, 5.345, 7.149], [0.0, 1.782, 8.772], [-1.543, 4.455, 8.772], [-3.086, 7.127, 8.772], [3.086, 1.782, 8.772], [1.543, 4.455, 8.772], [0.0, 7.127, 8.772], [6.172, 1.782, 8.772], [4.629, 4.455, 8.772], [3.086, 7.127, 8.772], [1.543, 0.891, 8.772], [0.0, 3.564, 8.772], [-1.543, 6.236, 8.772], [4.629, 0.891, 8.772], [3.086, 3.564, 8.772], [1.543, 6.236, 8.772], [7.716, 0.891, 8.772], [6.172, 3.564, 8.772], [4.629, 6.236, 8.772], [-0.001, 0.001, 10.421], [-1.542, 2.672, 10.421], [-3.086, 5.346, 10.42], [3.083, 0.002, 10.415], [1.543, 2.676, 10.42], [-0.002, 5.345, 10.421], [6.172, -0.002, 10.418], [4.632, 2.673, 10.415], [3.086, 5.347, 10.421], [0.002, 1.786, 12.085], [-1.542, 4.452, 12.081], [-3.092, 7.132, 12.083], [3.086, 1.79, 12.073], [1.542, 4.46, 12.084], [-0.008, 7.124, 12.074], [6.18, 1.775, 12.077], [4.635, 4.456, 12.082], [3.084, 7.124, 12.089], [1.535, 0.899, 12.079], [0.001, 3.565, 12.092], [-1.55, 6.24, 12.079], [4.629, 0.889, 12.075], [3.092, 3.569, 12.077], [1.542, 6.23, 12.084], [7.715, 0.885, 12.083], [6.18, 3.564, 12.081], [4.629, 6.239, 12.08], [-0.006, 0.004, 13.62], [-1.54, 2.662, 13.617], [-3.084, 5.349, 13.612], [3.077, 0.014, 13.586], [1.559, 2.687, 13.614], [-0.015, 5.354, 13.616], [6.158, -0.012, 13.601], [4.639, 2.668, 13.581], [3.096, 5.34, 13.621], [8.461, 7.36, 16.204], [5.413, 9.531, 16.127], [6.12, 13.134, 16.113], [2.187, 9.024, 16.166], [8.414, 10.882, 16.244], [0.085, 14.312, 16.105], [2.768, 12.213, 16.105], [2.038, 13.933, 18.778], [4.07, 8.2, 18.796], [4.681, 11.662, 18.752], [10.095, 7.148, 18.853], [7.294, 9.309, 18.878], [7.956, 12.862, 18.815], [1.337, 10.581, 18.854], [9.172, 8.913, 21.554], [6.527, 11.204, 21.554], [7.188, 14.641, 21.554], [3.22, 10.059, 21.554], [9.834, 12.35, 21.554], [1.236, 15.786, 21.554], [3.882, 13.495, 21.554], [3.22, 15.404, 24.312], [5.204, 9.677, 24.312], [5.866, 13.113, 24.312], [11.156, 8.531, 24.312], [8.511, 10.822, 24.312], [9.172, 14.259, 24.312], [2.559, 11.968, 24.312]]}, "work_of_adhesion_is_capped": "The calculated work to part is larger than the metal's own work of cohesion, so the work of adhesion is the latter. The work to part is the interface's, and a margin of under about 0.1 J/m² doesn't settle which would break first.", "notes_on_the_results": {"warnings": ["Relaxed from where they part, the two sides would give 2.40 J/m². The work to part is less, since a side lies lower when it's relaxed as it was first made."]}, "run_times": ["search of a film's placings with PET-MAD (109 atoms): 49 s on 16 vCPUs (AMD EPYC).", "r²SCAN+rVV10 relaxation of a slab, 5 runs (28 to 109 atoms): 29 to 298 s each on 16 vCPUs (AMD EPYC, Intel Xeon)."]}